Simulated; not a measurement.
{"formula": "ZrS2", "space_group": "P-3m1", "property": "dielectric response", "method": {"name": "r²SCAN perturbation theory for the field, and r²SCAN+rVV10 finite displacements for the vibrations, at 0 K", "program": "dft", "known_error": "In our tests against measurements, in r²SCAN, electronic permittivities over 5, in transition metals' compounds, were typically 16% too high (12 crystals), and static ones from 20 to 40 were 16% off (20, mostly measured at room temperature)."}, "notes": ["In our tests on crystals that have gaps under 1.5 eV and no Pb or Bi, the electronic permittivity was up to 40% off.", "The indices and the reflectance, at normal incidence, hold well below the gap and above the vibrations, and the polarisability is by Clausius and Mossotti's relation. A single permittivity is a mean over directions, and the single index and the reflectance follow from the mean electronic permittivity. The principal indices are listed lowest first, and the birefringence is their spread.", "Tensors have x along a and y in the plane of a and b, and a Born tensor is that of the atom at its site's listed position, with a row for each direction of the field.", "The listed frequencies are harmonic, at Γ and transverse, with each degenerate set given once. Stability away from Γ wasn't calculated.", "The remaining notes are on the crystal's structure and ground state.", "The gap in r²SCAN+rVV10 is typically 20 to 30% too narrow, by our tests."], "values": {"static_permittivity": 30.0, "electronic_permittivity": 8.09, "ionic_permittivity": 21.9, "refractive_index": 2.84, "principal_refractive_indices": [2.257, 3.097, 3.097], "birefringence": 0.84, "reflectance_below_the_gap": 0.23, "electronic_polarisability_Å3_per_formula_unit": 11.5, "static_permittivity_tensor": [[42.1, 0, 0], [0, 42.1, 0], [0, 0, 5.79]], "electronic_permittivity_tensor": [[9.59, 0, 0], [0, 9.59, 0], [0, 0, 5.09]], "born_charges_e": [{"site": "Zr", "mean": 5.16, "tensor": [[6.75, 0, 0], [0, 6.75, 0], [0, 0, 1.98]]}, {"site": "S", "mean": -2.58, "tensor": [[-3.37, 0, 0], [0, -3.37, 0], [0, 0, -0.99]]}], "infrared_active_frequencies_cm-1": [163, 328], "permittivity_that_each_adds": [21.7, 0.23], "other_optical_frequencies_cm-1": [255, 323], "highest_polar_longitudinal_frequency_cm-1": 350}, "measured": ["Measured: electronic permittivity 9.23 (in the basal plane, infrared reflectivity).", "Measured: electronic permittivity 9.23 (CdI2 type, in the basal plane, 298 K, infrared reflectance).", "Measured: highest zone-centre phonon 332.7 cm⁻¹ (1T trigonal (phase I), powder, Raman scattering).", "Measured: highest zone-centre phonon 335 cm⁻¹ (Raman at room temperature).", "Measured: refractive index 1.74 (along c).", "Measured: refractive index 3.14 (at 589 nm, middle principal value).", "Measured: refractive index 1.74 (at 589 nm, least principal value).", "Measured: static permittivity 34.5 (CdI2 type, in the basal plane, 298 K, from oscillator fit to reflectance, infrared reflectance).", "Measured: static permittivity 34.5 (in the basal plane, infrared reflectivity)."], "structure": {"cell": {"a": 3.674, "c": 5.86}, "sites": [["Zr", "1a", 0, 0, 0], ["S", "2d", "1/3", "2/3", 0.2462]], "relaxed_in": "r²SCAN+rVV10", "starting_structure": "a calculated one from the Materials Project"}, "ground_state": {"method": "r²SCAN+rVV10", "program": "dft", "energy_above_hull_meV_per_atom": 0, "magnetic_order": "none"}, "notes_on_the_results": {"notes": ["Of the 21.9 that the ions add to the mean permittivity, 21.7 comes from the vibration at 163 cm⁻¹ (kinetic energy 59% S and 41% Zr). The polar vibrations' mean frequency, weighted by what each adds and taken over inverse squares, is 164 cm⁻¹.", "The lowest optical vibration's kinetic energy is 59% S and 41% Zr, and the highest one's 59% S and 41% Zr.", "The structure's symmetry forbids piezoelectricity."]}, "run_times": {"this_property": ["r²SCAN+rVV10 finite-difference Γ-point phonons with their ground state (3 atoms, 288 k-points): 45 s on 4 vCPUs (AMD EPYC).", "r²SCAN DFPT permittivity and Born charges with their ground state (3 atoms, 288 k-points, 288-point k-mesh for the field's response in a reduced basis): 66 s on 4 vCPUs (AMD EPYC).", "Together these used 7.4 vCPU-minutes."]}}